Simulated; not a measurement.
{"formula": "Ag3F8", "space_group": "P2_1/c", "property": "electric field gradients and quadrupole couplings", "method": {"name": "r²SCAN", "program": "dft", "known_error": "In our tests on 74 crystals, none a known magnet or with a U, 83 quadrupole couplings lay typically 10% from the measured ones, but small ones can be far off, and in four salts with nearly degenerate d orbitals Fe's Mössbauer splittings were mostly 1.6 to 3 times too large."}, "notes": ["The gradients are for atoms at rest. Vzz is the tensor's principal value of largest size. A site's number counts its element's sites in the structure's order.", "The gradients are those of the magnetic state, whose order, uneven filling of the orbitals or slight distortion can give a site a gradient or an asymmetry that the structure's symmetry forbids. Where it makes a site's atoms differ, the largest is given.", "The remaining notes are on the crystal's structure and ground state.", "r²SCAN can choose the wrong magnetic order, or give one to a crystal that really has none."], "caution": "The crystal's structure or ground state is in some doubt; see the notes after the results.", "structure": {"cell": {"a": 4.951, "b": 11.155, "c": 6.96, "beta": 128.99}, "sites": [["Ag", "2a", 0, 0, 0], ["Ag", "4e", 0.2505, 0.1855, 0.5218], ["F", "4e", 0.0523, 0.7183, 0.7696], ["F", "4e", 0.0894, 0.0347, 0.3374], ["F", "4e", 0.4171, 0.1679, 0.2079], ["F", "4e", 0.4622, 0.5928, 0.6711]], "relaxed_in": "r²SCAN", "starting_structure": "a measured one from the Crystallography Open Database"}, "values": {"sites": {"Ag1": {"Vzz_1e21_V_per_m2": -19.5, "asymmetry": 0.22, "Vzz_axis": "at 86° to its shortest bond (to F)"}, "Ag2": {"Vzz_1e21_V_per_m2": -22.3, "asymmetry": 0.08, "Vzz_axis": "at 89° to its shortest bond (to F)"}, "F1": {"Vzz_1e21_V_per_m2": 23.3, "asymmetry": 0.1}, "F2": {"Vzz_1e21_V_per_m2": 19.1, "asymmetry": 0.51}, "F3": {"Vzz_1e21_V_per_m2": 22.4, "asymmetry": 0.12}, "F4": {"Vzz_1e21_V_per_m2": 19.4, "asymmetry": 0.55}}}, "ground_state": {"method": "r²SCAN", "program": "dft", "energy_above_hull_meV_per_atom": 0, "magnetic_order": "antiferromagnetic", "kind_of_order_is_decided_in_this_method": false}, "notes_on_the_results": {"notes": ["By Löwdin's projections, Ag1's d orbitals hold 9.30 electrons, and dxy + dx²−y² − (dxz + dyz)/2 − dz² is −0.57, with z along the axis of Vzz; Ag2's d orbitals hold 9.04 electrons, and dxy + dx²−y² − (dxz + dyz)/2 − dz² is −0.82, with z along the axis of Vzz. These counts move charge from anions to cations, so they compare only between sites with like neighbours, and to about 0.03 electron. A positive imbalance makes Vzz more positive, but uneven p orbitals, which aren't counted, often outweigh it.", "The remaining notes are on the crystal's structure and ground state.", "The magnetic order is undecided, since the lowest states are too close to rank with confidence.", "The gap depends on the order: in r²SCAN and on the same k-points, another state, with a net moment of 1.0 μB per formula unit, has a gap that is 0.11 eV narrower.", "Without a U, the gap in r²SCAN of a compound with moments on an open d shell can be several times too narrow."]}, "run_times": {"this_property": ["r²SCAN single point with electric field gradients (44 atoms, 72 k-points, spin-polarised): 1.9 min on 16 vCPUs (Intel Xeon).", "r²SCAN single point (44 atoms, 72 k-points, spin-polarised): 1.8 min on 16 vCPUs (AMD EPYC).", "Together these used 60 vCPU-minutes."]}}